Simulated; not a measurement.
{"formula": "LiZr2(AsO4)3", "space_group": "R-3c", "property": "elastic stiffness", "method": {"name": "r²SCAN, from the stresses under strains of about 1% with the atoms relaxed, at 0 K", "program": "dft", "known_error": "In our tests of r²SCAN on semiconductors and insulators without moments, the bulk modulus was typically 6% from the measured one (167 crystals), and the shear modulus 4%, mostly too high (57)."}, "notes": ["The constants are the independent ones, in Voigt's notation, with x along a and y in the plane of a and b.", "The first three moduli are a polycrystal's, as Hill's means of Reuss's and Voigt's bounds, and they give the sound speeds and the Debye temperature. The hydrostatic bulk modulus is a single crystal's, in the limit of zero pressure. The minimum conductivity is Cahill's estimate of what vibrations alone would carry in the same solid fully disordered, at high temperature, and isn't the crystal's.", "An elastically stable crystal can still have unstable vibrations.", "The remaining notes are on the crystal's structure and ground state.", "A real form can lie above another if it is made at high pressure or temperature. DFT can also misrank two forms, as r²SCAN puts rutile above anatase, and hcp Co above bcc.", "The gap in r²SCAN is typically 20 to 30% too narrow, by our tests."], "caution": "The crystal's structure or ground state is in some doubt; see the notes after the results.", "values": {"bulk_modulus_GPa": 72.2, "shear_modulus_GPa": 36.6, "young_modulus_GPa": 93.8, "poisson_ratio": 0.28, "elastically_stable": true, "elastic_constants_GPa": {"C11": 161, "C12": 74.9, "C13": 36.0, "C33": 84.8, "C44": 30.3, "C14": -6.3}, "density_g_per_cm3": 3.71, "hydrostatic_bulk_modulus_GPa": 66.6, "bulk_modulus_bounds_GPa": [66.6, 77.8], "shear_modulus_bounds_GPa": [35.0, 38.1], "universal_anisotropy_index": 0.6, "bulk_over_shear_modulus": 1.98, "young_moduli_along_x_y_z_GPa": [119, 119, 73.8], "linear_compressibilities_along_x_y_z_per_TPa": [2.8, 2.8, 9.41], "longitudinal_sound_speed_km_per_s": 5.71, "transverse_sound_speed_km_per_s": 3.14, "mean_sound_speed_km_per_s": 3.5, "debye_temperature_K": 422, "minimum_lattice_thermal_conductivity_W_per_m_K": 1.1}, "structure": {"cell": {"a": 9.205, "c": 22.167}, "sites": [["Li", "6b", 0, 0, 0], ["Zr", "12c", 0, 0, 0.1404], ["As", "18e", 0.2947, 0, 0.25], ["O", "36f", 0.0038, 0.1902, 0.3113], ["O", "36f", 0.0186, 0.1809, 0.9229]], "relaxed_in": "r²SCAN", "starting_structure": "a calculated one from the Materials Project"}, "ground_state": {"method": "r²SCAN", "program": "dft", "energy_above_hull_meV_per_atom": 16, "magnetic_order": "none"}, "notes_on_the_results": {"notes": ["The remaining notes are on the crystal's structure and ground state.", "The crystal lies 16 meV per atom above another structure of this formula, one from the Materials Project in space group P2_1/c."]}, "run_times": {"this_property": ["r²SCAN relaxation in a fixed cell for the elastic constants, 5 runs (36 atoms, 50 k-points): from 13 s (2 steps) to 42 s (6 steps) on 16 vCPUs (AMD EPYC), summing to 2.7 min."]}}